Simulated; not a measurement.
{"material": "amorphous SiO₂/largely crystalline HfO₂ with an oxide layer of 50% B and 50% Ca", "family": "dipole layers between amorphous silica and largely crystalline hafnia", "design": {"dopant": "Ca", "codopant": "B", "share": 50}, "added_cations_1e14_per_cm2": {"B": 3.63, "Ca": 3.63}, "method": "Learned potentials made this structure. NEP89 quenched the two films, and PET-MAD relaxed them, and then, with every mass set to 25 u, melted the middle of the stack at 5000 K, held it at 3200 K for 4.5 ps, cooled it to 1400 K in 9 ps and then to 100 K, and relaxed it. r²SCAN at 500 eV (PAW, Γ point, dipole correction) then relaxed it for up to 12 steps, towards 0.12 eV/Å. Atoms tagged 0 stayed where the potentials put them, and those tagged 2 moved as one body. The undoped stacks' and crystalline oxides' values were calculated beforehand in the DFT code, with the same PAW files. A threshold shift is the vacuum step of a blank, which is the same stack with a layer of HfO₂, less this stack's.", "check_against_measurements": "This method missed its check: for six elements, differences between mean shifts were 0.32 V off, where 0.25 was allowed and predicting no change gives 0.44. That supports a large change's direction, and not its size. The other quantities are unchecked. No measured shift was compared for B. No measured shift was compared for Ca.", "limits": "There is no silicon channel, gate metal or fixed charge, and the layer was put at the interface by hand. The potentials have no explicit long-range electrostatics. PET-MAD's energies favour large dipoles more than r²SCAN's do, so it probably exaggerates differences between layers. The slab's free faces can set its gap. The melt's height is fixed by an assumed volume for each oxide, which the added thickness mostly repeats.", "note": "This is one small glass. Its step scatters from glass to glass by 0.6 to 1.2 V, depending on the layer, so only the mean of many is a prediction. A state's shares are as the DFT code divides it among the atoms, and another division would give other shares.", "zero_of_the_shifts": "The blank only adds HfO₂ to HfO₂, which should shift nothing, yet its vacuum step lies 0.26 ± 0.05 V from that of the stack with no layer, for an unknown cause. So the zero of these shifts is unsure by about that much, and those from the blank were mostly more negative than the measured ones.", "threshold_shift_of_all_cells_V": {"mean": -0.657, "standard_error": 0.076, "cells": 128, "mean_from_the_stack_with_no_layer": -0.392}, "r2SCAN": {"vacuum_step_hafnia_less_silica_eV": -1.702, "slab_gap_eV": 3.807, "highest_filled_state_shares": {"O": 0.93, "Si": 0.0, "Hf": 0.02, "Ca": 0.02, "B": 0.03}, "lowest_empty_state_shares": {"O": 0.41, "Si": 0.0, "Hf": 0.59, "Ca": 0.0, "B": 0.0}, "threshold_shift_V": 0.109, "largest_force_left_eV_per_angstrom": 0.063, "dopants": {"B": {"effective_coordination_number": 2.84, "oxygen_bond_angstrom": 1.37, "share_of_its_oxygens_on_Si": 0.08, "share_of_its_oxygens_on_Hf": 0.58}, "Ca": {"effective_coordination_number": 4.28, "oxygen_bond_angstrom": 2.291, "share_of_its_oxygens_on_Si": 0.33, "share_of_its_oxygens_on_Hf": 0.33}}, "Si_O_Si_bridges": 46, "oxygens_on_one_Si": 4, "O_O_bonds": 0}, "structure_from_the_learned_potentials": {"cell_angstrom": [10.5, 10.5, 29.0], "elements": "O O O Si O Si O Si O O O Si Si O Si O Si O O Si O O O Si Si O O O Si Si O Si O Si O Si O Si O Si O O Si O Si O O O O Si O O O O O O O O O O Si O Si O Si O O O O O Si O O O O O Hf O Hf Hf Hf Hf O O O O Hf O O Hf O O Hf O O Hf O O Hf O O O Hf O O O O Hf O Hf Hf O O O Hf O Hf O Hf O Hf O O Hf O O O O O O O O O O Hf Hf O Hf O Hf O O Hf O O Ca O Ca O O O O B B O Ca Ca O O O B B", "tags": "000101100101110000010110110111000110101010011011010010101100001101010001111121112211212122222212221121112121221222111212111222212112112122122112111111111111111111", "positions_angstrom": [[5.747, 2.725, 7.815], [1.735, 3.892, 5.846], [0.318, 4.396, 7.992], [6.309, 3.002, 9.33], [6.294, 5.914, 7.675], [4.676, 3.839, 11.84], [1.144, 3.74, 10.332], [0.259, 4.372, 6.365], [9.318, 0.576, 5.584], [5.395, 5.353, 12.003], [5.131, 6.697, 5.579], [0.411, 8.612, 12.128], [0.588, 4.997, 9.46], [0.839, 2.19, 12.571], [8.843, 1.992, 6.244], [10.344, 5.91, 5.962], [7.461, 5.685, 8.777], [9.013, 8.357, 6.224], [1.593, 8.544, 7.948], [6.263, 9.154, 11.544], [6.5, 4.325, 5.624], [5.588, 8.936, 10.082], [10.327, 10.111, 12.345], [5.953, 2.95, 6.226], [1.666, 7.893, 9.445], [6.657, 7.693, 12.279], [3.918, 0.04, 8.811], [8.134, 5.455, 12.31], [9.701, 5.779, 11.968], [4.267, 8.956, 9.17], [9.634, 3.344, 5.755], [9.035, 6.769, 6.426], [1.346, 0.962, 8.617], [1.388, 3.631, 11.948], [8.689, 1.65, 12.326], [6.416, 5.857, 6.045], [9.836, 5.582, 10.346], [2.049, 9.017, 6.466], [7.048, 1.754, 10.077], [10.226, 0.905, 8.648], [7.037, 6.429, 10.128], [4.352, 7.884, 7.918], [3.193, 3.701, 6.574], [1.591, 6.276, 9.314], [6.774, 6.145, 11.705], [0.735, 9.336, 5.608], [3.08, 8.354, 10.096], [7.409, 6.234, 15.301], [9.304, 1.963, 7.814], [8.199, 0.975, 10.91], [8.743, 6.346, 7.999], [9.842, 10.011, 7.921], [0.387, 4.812, 12.593], [4.4, 3.028, 5.661], [0.597, 8.455, 10.51], [3.531, 5.275, 7.055], [5.059, 3.493, 10.246], [3.001, 3.904, 12.093], [7.236, 1.981, 5.909], [2.794, 10.474, 6.573], [9.833, 9.723, 6.321], [7.792, 6.409, 5.471], [10.132, 1.118, 12.957], [7.62, 9.998, 11.252], [3.943, 6.858, 6.681], [9.61, 0.928, 10.116], [7.516, 4.09, 9.094], [9.894, 7.334, 12.481], [2.828, 7.73, 5.868], [3.059, 2.506, 7.696], [2.815, 0.906, 7.926], [5.366, 9.831, 12.682], [0.584, 2.738, 17.903], [2.303, 0.282, 19.62], [2.258, 5.499, 19.758], [0.466, 10.482, 17.942], [0.491, 5.629, 23.099], [5.761, 5.482, 19.711], [9.428, 3.964, 18.036], [0.45, 1.382, 19.423], [2.242, 8.293, 21.994], [7.49, 5.63, 23.099], [0.554, 7.968, 17.776], [7.769, 10.412, 14.655], [7.492, 6.882, 21.515], [5.71, 0.26, 19.53], [9.24, 8.293, 21.997], [5.705, 2.773, 19.892], [7.489, 4.158, 21.711], [5.738, 3.042, 22.001], [0.49, 9.408, 21.711], [9.239, 4.482, 23.526], [7.492, 0.377, 23.105], [7.488, 1.631, 21.523], [4.018, 0.029, 17.628], [0.491, 0.376, 23.105], [5.745, 9.73, 23.526], [2.24, 4.48, 23.528], [2.286, 4.06, 18.324], [2.259, 2.786, 19.892], [7.493, 9.411, 21.708], [5.702, 8.037, 19.728], [7.479, 6.659, 19.34], [3.977, 5.22, 17.886], [5.735, 1.674, 23.477], [7.484, 0.021, 17.751], [2.239, 6.922, 23.466], [0.49, 6.642, 19.346], [5.74, 6.925, 23.469], [3.989, 5.629, 23.097], [5.693, 4.04, 18.288], [3.987, 4.156, 21.709], [9.238, 9.728, 23.529], [9.242, 1.672, 23.477], [2.129, 9.352, 18.201], [9.286, 8.014, 19.783], [5.89, 9.288, 18.057], [2.238, 1.67, 23.48], [9.238, 9.338, 18.05], [5.738, 4.484, 23.523], [4.017, 1.398, 19.4], [9.172, 5.498, 19.368], [4.004, 2.763, 17.914], [2.238, 3.039, 22.004], [0.49, 6.881, 21.514], [3.991, 6.882, 21.514], [2.243, 9.727, 23.524], [7.455, 2.882, 17.974], [9.243, 6.923, 23.471], [9.18, 0.244, 19.595], [2.242, 8.024, 19.825], [0.49, 1.629, 21.522], [4.231, 0.491, 15.213], [3.804, 7.903, 17.771], [9.238, 3.042, 22.003], [3.977, 6.612, 19.414], [3.987, 1.63, 21.522], [5.743, 8.293, 21.995], [0.673, 5.229, 17.838], [3.993, 0.377, 23.104], [3.995, 9.409, 21.71], [9.278, 2.747, 19.841], [7.496, 1.408, 19.364], [0.49, 4.156, 21.712], [7.074, 5.443, 17.561], [3.592, 9.148, 13.87], [9.483, 9.333, 15.881], [7.16, 8.219, 14.669], [7.552, 8.035, 17.875], [5.313, 2.814, 12.832], [2.403, 9.766, 16.137], [8.889, 4.632, 16.27], [3.563, 0.024, 16.247], [4.139, 7.823, 16.359], [9.984, 0.834, 14.557], [0.991, 7.966, 15.375], [6.008, 1.173, 13.972], [5.339, 8.495, 16.142], [1.607, 8.458, 13.183], [3.311, 7.371, 15.433], [9.052, 10.384, 15.049], [7.799, 5.46, 16.271]]}, "structure_after_r2SCAN": {"cell_angstrom": [10.5, 10.5, 29.0], "elements": "O O O Si O Si O Si O O O Si Si O Si O Si O O Si O O O Si Si O O O Si Si O Si O Si O Si O Si O Si O O Si O Si O O O O Si O O O O O O O O O O Si O Si O Si O O O O O Si O O O O O Hf O Hf Hf Hf Hf O O O O Hf O O Hf O O Hf O O Hf O O Hf O O O Hf O O O O Hf O Hf Hf O O O Hf O Hf O Hf O Hf O O Hf O O O O O O O O O O Hf Hf O Hf O Hf O O Hf O O Ca O Ca O O O O B B O Ca Ca O O O B B", "tags": "000101100101110000010110110111000110101010011011010010101100001101010001111121112211212122222212221121112121221222111212111222212112112122122112111111111111111111", "positions_angstrom": [[5.747, 2.725, 7.815], [1.735, 3.892, 5.846], [0.318, 4.396, 7.992], [6.303, 3.017, 9.327], [6.294, 5.914, 7.675], [4.702, 3.929, 11.824], [1.197, 3.805, 10.306], [0.259, 4.372, 6.365], [9.318, 0.576, 5.584], [5.427, 5.432, 11.98], [5.131, 6.697, 5.579], [0.45, 8.687, 12.072], [0.614, 5.039, 9.435], [0.861, 2.29, 12.496], [8.843, 1.992, 6.244], [10.344, 5.91, 5.962], [7.461, 5.685, 8.777], [9.013, 8.357, 6.224], [1.593, 8.544, 7.948], [6.352, 9.201, 11.441], [6.5, 4.325, 5.624], [5.644, 8.957, 10.007], [10.379, 10.188, 12.33], [5.953, 2.95, 6.226], [1.695, 7.916, 9.44], [6.71, 7.758, 12.214], [3.918, 0.04, 8.811], [8.178, 5.504, 12.266], [9.738, 5.857, 11.934], [4.286, 8.964, 9.151], [9.634, 3.344, 5.755], [9.035, 6.769, 6.426], [1.346, 0.962, 8.617], [1.434, 3.728, 11.913], [8.693, 1.689, 12.298], [6.416, 5.857, 6.045], [9.87, 5.639, 10.317], [2.049, 9.017, 6.466], [7.04, 1.765, 10.078], [10.226, 0.905, 8.648], [7.054, 6.456, 10.106], [4.352, 7.884, 7.918], [3.193, 3.701, 6.574], [1.631, 6.304, 9.303], [6.814, 6.196, 11.684], [0.735, 9.336, 5.608], [3.112, 8.366, 10.098], [7.629, 6.304, 15.014], [9.304, 1.963, 7.814], [8.229, 1.01, 10.872], [8.743, 6.346, 7.999], [9.842, 10.011, 7.921], [0.437, 4.908, 12.558], [4.4, 3.028, 5.661], [0.607, 8.519, 10.459], [3.531, 5.275, 7.055], [5.067, 3.542, 10.236], [3.037, 4.005, 12.083], [7.236, 1.981, 5.909], [2.794, 10.474, 6.573], [9.833, 9.723, 6.321], [7.792, 6.409, 5.471], [10.18, 1.214, 12.895], [7.739, 9.988, 11.138], [3.943, 6.858, 6.681], [9.657, 0.999, 10.122], [7.516, 4.09, 9.094], [9.93, 7.415, 12.455], [2.828, 7.73, 5.868], [3.059, 2.506, 7.696], [2.815, 0.906, 7.926], [5.504, 9.972, 12.544], [0.858, 2.833, 17.606], [2.579, 0.383, 19.361], [2.524, 5.584, 19.455], [0.736, 10.574, 17.691], [0.764, 5.724, 22.806], [6.031, 5.576, 19.428], [9.708, 4.06, 17.732], [0.729, 1.491, 19.137], [2.515, 8.388, 21.702], [7.763, 5.724, 22.806], [0.818, 8.063, 17.524], [7.933, 10.48, 14.55], [7.765, 6.977, 21.223], [5.98, 0.36, 19.255], [9.514, 8.388, 21.704], [5.979, 2.872, 19.598], [7.762, 4.253, 21.418], [6.011, 3.137, 21.708], [0.763, 9.503, 21.419], [9.512, 4.576, 23.234], [7.765, 0.472, 22.812], [7.762, 1.726, 21.231], [4.269, 0.126, 17.376], [0.764, 0.471, 22.813], [6.018, 9.825, 23.234], [2.514, 4.574, 23.236], [2.561, 4.156, 18.014], [2.532, 2.889, 19.589], [7.766, 9.505, 21.415], [5.96, 8.132, 19.435], [7.741, 6.748, 19.048], [4.253, 5.325, 17.601], [6.008, 1.769, 23.185], [7.76, 0.127, 17.502], [2.512, 7.017, 23.174], [0.757, 6.721, 19.062], [6.013, 7.019, 23.176], [4.262, 5.724, 22.804], [5.962, 4.141, 17.999], [4.26, 4.251, 21.416], [9.512, 9.823, 23.237], [9.515, 1.767, 23.185], [2.395, 9.452, 17.956], [9.553, 8.101, 19.508], [6.162, 9.396, 17.789], [2.511, 1.764, 23.187], [9.506, 9.436, 17.818], [6.011, 4.578, 23.23], [4.29, 1.499, 19.113], [9.442, 5.597, 19.056], [4.286, 2.858, 17.62], [2.511, 3.134, 21.711], [0.763, 6.976, 21.221], [4.264, 6.977, 21.221], [2.516, 9.822, 23.232], [7.733, 2.991, 17.691], [9.516, 7.017, 23.178], [9.455, 0.354, 19.34], [2.51, 8.113, 19.551], [0.763, 1.724, 21.229], [4.432, 0.658, 14.986], [4.034, 7.987, 17.494], [9.512, 3.136, 21.71], [4.242, 6.702, 19.124], [4.26, 1.725, 21.229], [6.016, 8.388, 21.702], [0.945, 5.334, 17.526], [4.266, 0.471, 22.812], [4.268, 9.504, 21.418], [9.553, 2.858, 19.541], [7.769, 1.516, 19.081], [0.764, 4.251, 21.419], [7.34, 5.546, 17.276], [3.699, 9.309, 13.663], [9.714, 9.395, 15.672], [7.381, 8.31, 14.476], [7.811, 8.136, 17.595], [5.358, 2.93, 12.822], [2.646, 9.864, 15.886], [9.138, 4.714, 15.968], [3.792, 0.146, 16.006], [4.375, 7.918, 16.087], [10.094, 0.999, 14.502], [1.21, 7.952, 15.202], [6.242, 1.291, 13.812], [5.565, 8.608, 15.883], [1.703, 8.518, 13.046], [3.544, 7.474, 15.162], [9.217, 10.475, 14.927], [8.047, 5.542, 15.981]]}, "run_times": ["melt and quench of 2 cells with the learned potential PET-MAD, 64 runs (162 atoms): 2,116 to 6,489 s each on 4 vCPUs (AMD EPYC, Intel Xeon).", "r²SCAN relaxation, 128 runs (162 atoms): 113 to 1,052 s each on 16 vCPUs (AMD EPYC, Intel Xeon).", "HSE06 single point, 4 runs (162 atoms): 430 to 796 s each on 16 vCPUs (AMD EPYC, Intel Xeon)."]}